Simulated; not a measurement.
{"formula": "YPd7", "space_group": "Fm-3m", "property": "orbital make-up of the electronic states", "method": {"name": "r²SCAN, with Löwdin's projections of the states", "program": "our DFT code", "known_error": "In our tests on 61 crystals, our DFT code and VASP agreed within 0.05 eV on a centre and 1 point on a share nine times in ten, but another choice of orbitals often changes a share by 10 to 60% of itself, and typically moves a centre by 0.1 eV, or by 0.3 for an early metal's d and 0.7 for a metal's p."}, "notes": ["Our DFT code projects the states on free atoms' orbitals, made orthogonal by Löwdin's method, and our own script averages over energy, so counts and shares are approximate.", "A shell's centre is the mean energy of the middle 80% of its filled states, over all its element's atoms, and its marks are the means around their 10% and 90% points. Its count includes its share of the bonds, so a formally empty shell has one too.", "Energies are from the Fermi level, and states are counted down to −12 eV, or −17 for Y 4d. A shell may have gaps between its marks, so its centre is a mean and needn't be a level. Weight in a distant band can pull a mark far out, and the centre too.", "Densities of states are of both spins, and are converged to about 5%, except beside narrow peaks and in dips. Those at the Fermi level are averaged over about 0.1 eV, so beside a steep edge they take in its tail.", "The rest of the states lies in shells that aren't named, such as most elements' outer s, or in no orbital, as between the atoms. Most metals' empty p shells aren't projected on, so their neighbours' counts and shares take in part of that weight.", "The d shell of Y is wide enough to take in part of the neighbours' states, so its weight in the filled states and at the Fermi level can be too high."], "values": {"filled_shells": {"Y 4d": {"electrons_per_atom": 2.0, "centre_eV": -3.2, "lower_mark_eV": -4.6, "upper_mark_eV": -1.3}, "Pd 4d": {"electrons_per_atom": 9.3, "centre_eV": -2.48, "lower_mark_eV": -4.3, "upper_mark_eV": -0.6}}, "states_at_the_fermi_level_per_eV_per_atom": 0.9, "mean_states_per_eV_per_atom_in_ranges_from_the_fermi_level": {"−1.5 to 0 eV": 1.5, "−0.3 to 0 eV": 1.59, "0 to 0.3 eV": 0.47, "0 to 1.5 eV": 0.35}, "shares_at_the_fermi_level_percent": {"Pd 4d": 91, "Y 4d": 1, "the rest": 8}, "states_at_the_fermi_level_per_eV_per_atom_of_its_element": {"Y 4d": 0.11, "Pd 4d": 0.94}}, "structure": {"cell": {"a": 7.994}, "sites": [["Y", "4a", 0, 0, 0], ["Pd", "4b", 0.5, 0.5, 0.5], ["Pd", "24d", 0, 0.25, 0.25]], "relaxed_in": "r²SCAN", "starting_structure": "a calculated one from the Alexandria database"}, "ground_state": {"method": "r²SCAN", "program": "our DFT code", "energy_above_hull_meV_per_atom": 0, "magnetic_order": "none"}, "notes_on_the_results": {"notes": ["Within 1.5 eV of the Fermi level the density of states, per eV and atom and averaged over about 0.1 eV, is highest (1.91) at −1.20 eV. Within 1.5 eV of the Fermi level it is lowest (0.19) at the upper end of that range."]}, "run_times": {"this_property": ["Our DFT code, r²SCAN single point with density of states (8 atoms, 8×8×8 k-mesh, 14×14×14 k-mesh for the density of states): 24 s on 4 vCPUs (AMD EPYC)."]}}